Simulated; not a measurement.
{"formula": "Fe2Ni9Al", "space_group": "P4/mmm", "property": "magnetic ground state among collinear orders", "method": {"name": "r²SCAN", "program": "dft", "known_error": "On metals of V to Ni other than oxides and halides in our tests, it told rightly whether a magnet has a net moment or is an antiferromagnet in 82 of 96, made strong magnets' net moments 14% too large on average, and gave moments to 13 of 22 that have no magnetic order. Its competing phases and elements may have used any of our builds. Put on one zero, their energies agreed within 0.13 meV per atom in nine of ten, but about one magnetic run in fifty ended in another state."}, "notes": ["The moments are spins alone, and a site's is that within a sphere whose radius is about 0.4 of its atom's shortest bond.", "A label such as Ni1 counts that element's sites, in the structure's order.", "Moments that are too large can reverse the polarisation's sign, as they do in iron.", "In our tests r²SCAN made most magnetic metals' net moments too large, a few by over half. A weak moment can be several times too large, and even a large one may not be real."], "caution": "Some of these results are doubtful; see the notes after them.", "structure": {"cell": {"a": 3.52, "c": 10.552}, "sites": [["Fe", "2g", 0, 0, 0.3332], ["Ni", "1c", 0.5, 0.5, 0], ["Ni", "2e", 0, 0.5, 0.5], ["Ni", "2h", 0.5, 0.5, 0.3341], ["Ni", "4i", 0, 0.5, 0.1693], ["Al", "1a", 0, 0, 0]], "relaxed_in": "r²SCAN", "starting_structure": "a calculated one from the Alexandria database"}, "values": {"magnetic_order": "ferromagnetic", "kind_of_order_is_decided_in_this_method": true, "net_moment_μB_per_formula_unit": 11.61, "magnetisation_T": 1.03, "site_moments_μB": {"Fe": 3.2, "Ni1": 0.44, "Ni2": 0.82, "Ni3": 0.77, "Ni4": 0.62, "Al": -0.04}, "spin_polarisation_at_fermi_level_percent": -48, "list_of_orders": [{"order": "parallel spins", "energy_meV_per_magnetic_atom": 0}, {"order": "spins opposed in none of the Fe–Fe pairs at 3.52 Å and 1/5 at 7.04 Å", "energy_meV_per_magnetic_atom": 14.5}, {"order": "spins opposed in 1/5 of the Fe–Fe pairs at 3.52 Å and none at 7.04 Å", "energy_meV_per_magnetic_atom": 47}, {"order": "spins opposed in 1/5 of the Fe–Fe pairs at 3.52 Å and 2/5 at 7.04 Å", "energy_meV_per_magnetic_atom": 54}, {"order": "spins opposed in all of the Fe–Fe pairs at 3.52 Å and none at 7.04 Å", "energy_meV_per_magnetic_atom": 100}]}, "ground_state": {"method": "r²SCAN", "program": "dft", "energy_above_hull_meV_per_atom": 0}, "notes_on_the_results": {"notes": ["By their coarse meshes of k-points, the list's energies can be several meV off.", "The polarisation is averaged over about 0.1 eV, and is negative since it favours the minority spin.", "This is the lowest state found from 15 collinear starts. The list's distances and energies, per magnetic atom, are from rougher runs with fewer k-points, on the structure relaxed from parallel spins. With the two compared states relaxed and with the full k-points, the best other state lies 13.5 meV per magnetic atom higher. The list leaves out further states, from +65 up. The atoms that count as magnetic here are all of the Fe and 8/9 of the Ni."]}}